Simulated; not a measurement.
{"formula": "Na2ZnBr4", "space_group": "Pnma", "property": "electric field gradients and quadrupole couplings", "method": {"name": "r²SCAN+rVV10", "program": "dft", "known_error": "In our tests on 74 crystals, 83 quadrupole couplings of various elements lay typically 10% from the measured ones, and within 25% four times in five, though small ones can be far off."}, "notes": ["The gradients are for atoms at rest. Vzz is the tensor's principal value of largest size. A coupling is the size of eQVzz/h, for the isotope's tabulated quadrupole moment Q (Stone, IAEA, INDC(NDS)-0833, 2021). A site's number counts its element's sites in the structure's order.", "The remaining notes are on the crystal's structure and ground state.", "The gap of a halide in r²SCAN+rVV10 is typically 25 to 35% too narrow, by our tests."], "caution": "Some of these results are doubtful; see the notes after them.", "structure": {"cell": {"a": 14.264, "b": 8.386, "c": 6.713}, "sites": [["Na", "4a", 0, 0, 0], ["Na", "4c", 0.2323, 0.25, 0.4897], ["Zn", "4c", 0.4101, 0.25, 0.9033], ["Br", "4c", 0.0671, 0.25, 0.7378], ["Br", "4c", 0.4094, 0.25, 0.258], ["Br", "8d", 0.1671, 0.5216, 0.254]], "relaxed_in": "r²SCAN+rVV10", "starting_structure": "a measured one from the Crystallography Open Database"}, "values": {"sites": {"Na1": {"Vzz_1e21_V_per_m2": -0.2, "asymmetry": 0.95, "isotope": "23Na", "quadrupole_coupling_size_MHz": 0.504, "highest_NQR_line_MHz": 0.287}, "Na2": {"Vzz_1e21_V_per_m2": 0.173, "asymmetry": 0.46, "isotope": "23Na", "quadrupole_coupling_size_MHz": 0.434, "highest_NQR_line_MHz": 0.225}, "Zn": {"Vzz_1e21_V_per_m2": -1.22, "asymmetry": 0.18, "isotope": "67Zn", "quadrupole_coupling_size_MHz": 3.58, "highest_NQR_line_MHz": 1.07}, "Br1": {"Vzz_1e21_V_per_m2": 19.7, "asymmetry": 0.23, "Vzz_axis": "towards a neighbouring Zn", "isotope": "79Br", "quadrupole_coupling_size_MHz": 147, "highest_NQR_line_MHz": 74.4}, "Br2": {"Vzz_1e21_V_per_m2": 24.1, "asymmetry": 0.08, "Vzz_axis": "along c (towards a neighbouring Zn)", "isotope": "79Br", "quadrupole_coupling_size_MHz": 180, "highest_NQR_line_MHz": 90.2}, "Br3": {"Vzz_1e21_V_per_m2": 20.3, "asymmetry": 0.12, "Vzz_axis": "towards a neighbouring Zn", "isotope": "79Br", "quadrupole_coupling_size_MHz": 152, "highest_NQR_line_MHz": 76.0}}}, "ground_state": {"method": "r²SCAN+rVV10", "program": "dft", "energy_above_hull_meV_per_atom": 0, "magnetic_order": "none"}, "notes_on_the_results": {"notes": ["By Löwdin's projections, Br1's p orbital along the axis of Vzz holds 1.81 electrons, and the two across it 1.94 each on average; Br2's p orbital along the axis of Vzz holds 1.79 electrons, and the two across it 1.95 each on average; Br3's p orbital along the axis of Vzz holds 1.80 electrons, and the two across it 1.94 each on average. These counts move charge from anions to cations, so they compare only between sites with like neighbours, and to about 0.03 electron. In our tests an imbalance of under 0.2 electron followed the gradient poorly.", "Where the asymmetry is near 1, Vzz's sign and axis say little.", "The remaining notes are on the crystal's structure and ground state.", "Learned potentials relaxed some other structures of this formula and put them higher, and DFT didn't calculate them, so one may still be lower."]}, "run_times": {"this_property": ["r²SCAN+rVV10 single point with electric field gradients (28 atoms, 48 k-points): 18 s on 16 vCPUs (AMD EPYC).", "r²SCAN+rVV10 single point (28 atoms, 48 k-points): 24 s on 16 vCPUs (AMD EPYC).", "Together these used 11 vCPU-minutes."]}}